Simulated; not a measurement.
{"formula": "Y(HSO4)3·H2O", "space_group": "P-1", "property": "band gap", "method": {"name": "HSE06, without phonons or spin–orbit coupling, but for the values that name the coupling", "program": "dft"}, "notes": ["Coordinates of k are in the reciprocal axes of the conventional cell."], "structure": {"cell": {"a": 6.814, "b": 7.943, "c": 9.605, "alpha": 81.01, "beta": 77.44, "gamma": 77.7}, "sites": [["Y", "2i", 0.1342, 0.1831, 0.1959], ["H", "2i", 0.0575, 0.2602, 0.6933], ["H", "2i", 0.2127, 0.4388, 0.3638], ["H", "2i", 0.4047, 0.2917, 0.3695], ["H", "2i", 0.428, 0.6346, 0.1168], ["H", "2i", 0.5023, 0.6435, 0.3939], ["S", "2i", 0.1969, 0.3848, 0.8175], ["S", "2i", 0.2148, 0.7983, 0.4525], ["S", "2i", 0.305, 0.8307, 0.9623], ["O", "2i", 0.0534, 0.5336, 0.7681], ["O", "2i", 0.1063, 0.8557, 0.5889], ["O", "2i", 0.1172, 0.6806, 0.3988], ["O", "2i", 0.1574, 0.3388, 0.9717], ["O", "2i", 0.175, 0.2294, 0.7461], ["O", "2i", 0.1874, 0.8134, 0.8579], ["O", "2i", 0.1947, 0.9573, 0.06], ["O", "2i", 0.2673, 0.9399, 0.3441], ["O", "2i", 0.2751, 0.3233, 0.3378], ["O", "2i", 0.3275, 0.6489, 0.0526], ["O", "2i", 0.4113, 0.4051, 0.7663], ["O", "2i", 0.422, 0.6879, 0.4863], ["O", "2i", 0.4912, 0.1376, 0.1041]], "relaxed_in": "r²SCAN", "starting_structure": "a calculated one from the Materials Project"}, "values": {"band_gap_eV": 7.75, "gap_type": "direct", "valence_top_at": "Γ", "conduction_bottom_at": "Γ", "least_direct_gap_eV": 7.75, "band_gap_with_spin_orbit_eV": 7.75}, "ground_state": {"method": "r²SCAN", "program": "dft", "energy_above_hull_meV_per_atom": 0, "band_gap_eV": 6.45, "magnetic_order": "none"}, "notes_on_the_results": {"notes": ["The valence bands are as high at the zone-boundary point k = (0, 0.5, 0.5), to within 0.01 eV.", "Spin–orbit coupling doesn't change the gap in r²SCAN on this structure, and so is taken not to change HSE06's."], "on_the_method": {"known_error": "In our tests on 19 crystals other than halides to which it gave over 6 eV, HSE06 missed the measured gap, mostly an edge of absorption, by 0.65 eV on average, and was usually too narrow."}}, "run_times": {"this_property": ["HSE06 single point with band energies (44 atoms, 12 k-points, bands at 7 k-points): 64 s on 16 vCPUs (AMD EPYC).", "r²SCAN+SOC single point with band energies (44 atoms, 24 k-points, with a search for the band edges over many further k-points): 37 s on 16 vCPUs (AMD EPYC).", "Together these used 27 vCPU-minutes.", "Of these, the runs added for a study of the band edges with spin–orbit coupling (methods run: r²SCAN+SOC) used 9.9 vCPU-minutes.", "A calculation may also rest on runs that weren't added for it."]}}